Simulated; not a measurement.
{"formula": "La3Ni", "space_group": "Cmcm", "property": "orbital make-up of the electronic states", "method": {"name": "r²SCAN, with Löwdin's projections of the states", "program": "our DFT code", "known_error": "In our tests on 61 crystals, our DFT code and VASP agreed within 0.05 eV on a centre and 1 point on a share nine times in ten, but another choice of orbitals often changes a share by 10 to 60% of itself, and typically moves a centre by 0.1 eV, or by 0.3 for an early metal's d and 0.7 for a metal's p."}, "notes": ["Our DFT code projects the states on free atoms' orbitals, made orthogonal by Löwdin's method, and our own script averages over energy, so counts and shares are approximate.", "A shell's centre is the mean energy of the middle 80% of its filled states, over all its element's atoms, and its marks are the means around their 10% and 90% points. Its count includes its share of the bonds, so a formally empty shell has one too.", "Energies are from the Fermi level, and states are counted down to −12 eV, or −17 for La 5d. A shell may have gaps between its marks, so its centre is a mean and needn't be a level. Weight in a distant band can pull a mark far out, and the centre too.", "Densities of states are of both spins, and are converged to about 5%, except beside narrow peaks and in dips. Those at the Fermi level are averaged over about 0.1 eV, so beside a steep edge they take in its tail.", "The rest of the states lies in shells that aren't named, such as most elements' outer s, or in no orbital, as between the atoms. Most metals' empty p shells aren't projected on, so their neighbours' counts and shares take in part of that weight.", "The d shell of La is wide enough to take in part of the neighbours' states, so its weight in the filled states and at the Fermi level can be too high.", "The f shell of La is empty in the free atom, so its count is mixed in from other states, and its weight in the filled states and at the Fermi level depends much on the projection."], "caution": "The crystal's structure or ground state is in some doubt; see the notes after the results.", "structure": {"cell": {"a": 3.837, "b": 12.51, "c": 10.298}, "sites": [["La", "4c", 0, 0.0945, 0.25], ["La", "8f", 0, 0.3579, 0.072], ["Ni", "4c", 0, 0.7681, 0.25]], "relaxed_in": "r²SCAN", "starting_structure": "a calculated one from the Alexandria database"}, "values": {"filled_shells": {"La 5d": {"electrons_per_atom": 2.3, "centre_eV": -1.27, "lower_mark_eV": -2.7, "upper_mark_eV": -0.2}, "La 4f": {"electrons_per_atom": 0.1, "centre_eV": -1.11, "lower_mark_eV": -2.4, "upper_mark_eV": -0.1}, "Ni 3d": {"electrons_per_atom": 8.8, "centre_eV": -2.04, "lower_mark_eV": -2.4, "upper_mark_eV": -1.4}}, "states_at_the_fermi_level_per_eV_per_atom": 1.28, "mean_states_per_eV_per_atom_in_ranges_from_the_fermi_level": {"−1.5 to 0 eV": 1.07, "−0.3 to 0 eV": 1.23, "0 to 0.3 eV": 1.14, "0 to 1.5 eV": 1.38}, "shares_at_the_fermi_level_percent": {"La 5d": 72, "Ni 3d": 8, "La 4f": 8, "the rest": 12}, "states_at_the_fermi_level_per_eV_per_atom_of_its_element": {"La 5d": 1.23, "La 4f": 0.13, "Ni 3d": 0.39}}, "ground_state": {"method": "r²SCAN", "program": "our DFT code", "energy_above_hull_meV_per_atom": 22, "magnetic_order": "ferrimagnetic", "kind_of_order_is_decided_in_this_method": false}, "notes_on_the_results": {"notes": ["Within 1.5 eV of the Fermi level the density of states, per eV and atom and averaged over about 0.1 eV, is highest (1.83) at the upper end of that range. Within 1.5 eV of the Fermi level it is lowest (0.57) at the lower end of that range.", "The remaining notes are on the crystal's structure and ground state.", "Another structure of this formula, one from the Materials Project in space group Pnma, lies 22 meV per atom below the crystal.", "The magnetic order is undecided, since a rougher run with opposed spins, which are slight within the atomic spheres, ended near or below parallel spins and wasn't followed up. DFT often gives a metal weak moments that the real one lacks, so this one's may not be real."]}, "run_times": {"this_property": ["Our DFT code, r²SCAN single point with density of states (8 atoms, 400 k-points, 2,268-point k-mesh for the density of states, spin-polarised): 7.1 min on 16 vCPUs (AMD EPYC)."]}}